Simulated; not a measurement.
{"material": "amorphous Sb₃₉Ge₂₁Se₄₀", "family": "infrared chalcogenide glasses", "design": {"base": "Se", "second": "Sb", "second_percent": 39, "third": "Ge", "third_percent": 21, "fourth": null, "fourth_percent": 0}, "nominal_atomic_percent": {"Ge": 21.0, "Sb": 39.0, "Se": 40.0}, "method": "One cell of this glass, which learned potentials quenched from the melt and DFT then relaxed. One cell's values scatter about the glass's. The melts were cooled under a load, which was chosen to bring six trial glasses near their measured densities. So fast a quench leaves more disorder than a real glass has, and the composition may really crystallise or unmix. VASP then calculated the cells in r²SCAN+rVV10 at one k-point, without spin. A cell counts as relaxed if no force is over 0.15 eV/Å. A learned potential proposes how the ions follow a strain or a field, and directions in which it slides are pinned. That can leave one cell's modulus a fifth too high. The moduli are Voigt's averages, an upper bound. Neighbours are counted within 0.4 Å of the sum of their covalent radii but not across four-membered rings, and their means are over the atoms. The mean bond length averages each kind of bond's median. The formation energy is from the elements' crystals and molecules, whose runs had their own cutoff and k-meshes, with no correction. The electrons' responses are plain r²SCAN's. The spectrum is of independent electrons on a finer mesh, with the empty bands raised by HSE06's shift. Tauc's line is fitted where α is 100,000 to 400,000 per cm. The index is at 1550 nm, from that spectrum alone. The index leaves out the defects' absorption, below the Tauc gap or under 0.25 eV in r²SCAN. A nearly gapless cell's index can be a fifth from the others'.", "check_against_measurements": {"summary": "Against measurements on chalcogenide films and glasses, this method's mean error, and its root-mean-square error in a change, were: density 3% low and 4% (32 cases, and 1 with no value); Young's modulus 14% low and 20% (32 cases); index 7% high and 11% (18 cases); dielectric constant κ 4% high and 24% (8 cases, and 2 with no value); Tauc gap 22% low and 29% (27 cases). Over amorphous materials of all sorts, they were 1% high and 2% for 50 bond lengths, and 1% high and 13% for 53 coordination numbers. Between like materials the Tauc gap did no better than predicting no change. There were too few cases to judge dielectric constant κ. No formation energy or thermal conductivity was compared.", "properties": {"density": {"bar": "met", "least_change_taken_as_resolved": "10%"}, "Young's modulus": {"bar": "missed, with an error in a change of 20%, against a bar of 13% and 44% for predicting no change", "least_change_taken_as_resolved": "22%"}, "refractive index": {"bar": "missed, with an error in a change of 11%, against a bar of 3.5% and 22% for predicting no change", "least_change_taken_as_resolved": "13%"}, "mean bond length": {"bar": "missed, with an error in a change of 2.7% among films, against a bar of 2% and 22% for predicting no change", "least_change_taken_as_resolved": "4%"}, "mean coordination number": {"bar": "missed, with an error in a change of 13% (15% among films), against a bar of 10% and 69% for predicting no change", "least_change_taken_as_resolved": "17%"}}, "failed": {"Tauc gap, between like materials": "an error in a change of 29%, against a bar of 9% and 24% for predicting no change"}}, "atoms_in_the_cell": {"Ge": 21, "Sb": 38, "Se": 39}, "density_g_per_cm3": 5.346, "youngs_modulus_gpa": 27.914, "mean_coordination": 2.918, "mean_bond_length_angstrom": 2.639, "formation_energy_ev_per_atom": -0.066, "static_dielectric_constant": 29.221, "refractive_index": 4.33, "tauc_gap_ev": 0.703, "bulk_modulus_gpa": 20.754, "shear_modulus_gpa": 10.939, "electronic_dielectric_constant": 17.131, "hse06_gap_between_levels_at_gamma_ev": 0.523, "failures": [], "structure_from_the_learned_potential": {"cubic_cell_side_angstrom": 14.196, "positions_angstrom": {"Ge": [[0.229, 6.958, 14.067], [7.51, 2.352, 2.529], [7.845, 14.182, 8.853], [3.719, 8.285, 8.498], [5.542, 0.465, 12.46], [11.768, 8.532, 9.524], [11.318, 1.555, 10.798], [4.898, 8.106, 5.428], [2.7, 6.35, 7.238], [9.639, 12.848, 12.463], [3.214, 8.512, 0.961], [13.342, 2.28, 5.415], [10.611, 11.185, 14.057], [10.49, 3.929, 0.368], [7.467, 5.329, 13.531], [11.229, 7.953, 13.873], [10.86, 3.986, 6.85], [0.943, 7.232, 9.921], [3.256, 12.48, 13.841], [10.422, 7.481, 7.769], [12.712, 2.614, 7.779]], "Sb": [[4.31, 6.864, 11.962], [2.791, 3.008, 13.328], [6.428, 14.153, 2.069], [8.126, 11.188, 3.098], [0.704, 11.608, 13.563], [0.631, 1.174, 13.0], [13.981, 1.417, 1.633], [5.518, 0.083, 4.769], [5.712, 6.285, 2.288], [8.754, 2.418, 10.817], [1.795, 3.352, 2.472], [8.752, 6.291, 9.409], [2.171, 2.188, 6.791], [7.121, 12.036, 5.719], [3.847, 14.166, 7.753], [13.236, 3.284, 11.585], [12.278, 5.599, 2.942], [4.747, 12.25, 11.545], [1.321, 13.481, 2.916], [10.212, 12.964, 3.797], [0.345, 4.574, 4.582], [3.815, 11.173, 3.416], [11.18, 11.571, 6.245], [7.774, 10.457, 10.067], [8.154, 0.791, 13.13], [4.242, 2.269, 10.922], [14.019, 11.155, 2.09], [0.392, 10.25, 7.153], [8.224, 6.178, 3.816], [4.089, 4.11, 7.761], [5.012, 4.263, 5.018], [9.116, 9.543, 6.697], [7.227, 2.401, 5.25], [9.62, 8.826, 3.977], [9.756, 4.827, 12.139], [9.766, 1.574, 1.384], [4.059, 0.729, 0.493], [13.608, 13.752, 5.057]], "Se": [[12.85, 4.286, 0.725], [2.145, 9.302, 9.963], [13.043, 7.891, 1.825], [4.803, 11.293, 1.02], [5.592, 7.81, 9.85], [2.344, 5.502, 10.766], [8.958, 13.65, 6.593], [9.786, 12.162, 10.2], [11.436, 6.182, 6.059], [6.235, 12.337, 8.825], [5.645, 9.108, 3.451], [9.356, 9.358, 0.583], [4.53, 9.891, 6.938], [9.825, 8.462, 10.958], [12.987, 9.935, 5.154], [1.912, 9.504, 2.905], [2.83, 7.039, 4.968], [0.395, 6.74, 7.671], [2.289, 6.202, 0.959], [0.796, 12.896, 7.089], [10.954, 2.659, 4.83], [6.488, 6.494, 6.141], [2.79, 0.143, 10.206], [5.867, 4.789, 11.695], [11.641, 12.626, 1.506], [8.783, 3.943, 7.943], [12.309, 10.079, 12.896], [13.074, 7.151, 11.017], [11.693, 14.132, 12.504], [11.701, 0.636, 8.608], [6.553, 7.431, 0.04], [6.897, 10.913, 12.487], [0.238, 3.288, 9.261], [9.506, 5.895, 1.345], [6.273, 3.844, 1.006], [3.207, 1.999, 4.299], [5.938, 1.542, 8.054], [1.598, 9.146, 13.345], [12.812, 10.64, 9.107]]}}, "structure_relaxed_by_dft": {"cubic_cell_side_angstrom": 14.207, "positions_angstrom": {"Ge": [[0.305, 6.968, 14.121], [7.525, 2.578, 2.556], [7.976, 14.173, 8.859], [3.722, 8.304, 8.63], [5.5, 0.506, 12.426], [11.741, 8.524, 9.581], [11.323, 1.53, 10.853], [4.917, 8.112, 5.466], [2.726, 6.361, 7.338], [9.555, 12.835, 12.542], [3.276, 8.571, 1.071], [13.372, 2.284, 5.416], [10.67, 11.205, 14.087], [10.535, 3.798, 0.161], [7.58, 5.416, 13.477], [11.325, 7.912, 13.964], [10.874, 3.965, 6.899], [0.88, 7.285, 9.968], [3.262, 12.469, 13.873], [10.428, 7.471, 7.795], [12.742, 2.582, 7.821]], "Sb": [[4.255, 6.83, 12.113], [2.791, 2.949, 13.207], [6.546, 0.152, 1.919], [8.177, 11.208, 3.113], [0.682, 11.588, 13.534], [0.625, 1.094, 12.98], [13.969, 1.444, 1.594], [5.52, 14.199, 4.578], [5.738, 6.288, 2.206], [8.772, 2.448, 10.839], [1.797, 3.369, 2.476], [8.605, 6.261, 9.354], [2.203, 2.18, 6.8], [7.067, 12.002, 5.687], [3.875, 14.107, 7.615], [13.261, 3.229, 11.658], [12.24, 5.53, 2.904], [4.798, 12.217, 11.562], [1.322, 13.498, 2.847], [10.276, 12.976, 3.867], [0.322, 4.607, 4.557], [3.74, 11.246, 3.534], [11.166, 11.491, 6.293], [7.835, 10.458, 10.085], [8.152, 0.843, 13.191], [4.166, 2.227, 10.766], [13.967, 11.194, 2.037], [0.39, 10.187, 7.144], [8.28, 6.156, 3.674], [4.157, 4.099, 7.759], [5.043, 4.283, 4.997], [9.048, 9.495, 6.711], [7.13, 2.274, 5.37], [9.613, 8.811, 3.96], [9.775, 5.024, 11.807], [9.714, 1.516, 1.44], [4.034, 0.75, 0.468], [13.631, 13.763, 5.004]], "Se": [[12.89, 4.257, 0.716], [2.073, 9.377, 9.982], [13.044, 7.841, 1.912], [4.8, 11.384, 1.156], [5.549, 7.952, 10.081], [2.327, 5.56, 10.704], [8.92, 13.637, 6.533], [9.793, 12.235, 10.238], [11.448, 6.154, 6.1], [6.29, 12.395, 8.92], [5.636, 9.226, 3.544], [9.465, 9.348, 0.64], [4.611, 9.855, 7.057], [9.789, 8.505, 11.028], [12.931, 9.822, 5.211], [1.882, 9.541, 2.959], [2.835, 7.061, 5.045], [0.384, 6.771, 7.689], [2.341, 6.231, 1.085], [0.805, 12.889, 7.032], [10.981, 2.631, 4.874], [6.534, 6.456, 6.086], [2.769, 0.071, 10.052], [5.795, 4.754, 11.758], [11.676, 12.729, 1.48], [8.714, 3.961, 7.876], [12.371, 10.076, 12.922], [13.036, 7.158, 11.097], [11.666, 14.131, 12.551], [11.758, 0.603, 8.683], [6.534, 7.494, 14.178], [7.0, 11.05, 12.539], [0.217, 3.338, 9.331], [9.492, 5.811, 1.166], [6.277, 3.921, 0.89], [3.159, 1.99, 4.316], [5.963, 1.519, 7.969], [1.69, 9.149, 13.393], [12.826, 10.619, 9.101]]}}, "run_times": ["melt and quench on a learned NEP in LAMMPS, and an anneal on PET-MAD-S 1.6, 6 runs (98 to 102 atoms): 1,108 to 1,361 s each on 4 vCPUs (AMD EPYC).", "r²SCAN+rVV10 relaxation in VASP, 6 runs (98 to 102 atoms): 443 to 3,405 s each on 16 vCPUs (AMD EPYC, Intel Xeon).", "r²SCAN response to a field in VASP, 4 runs (98 to 102 atoms): 1,891 to 5,380 s each on 16 vCPUs (AMD EPYC).", "r²SCAN+rVV10 force constants in VASP, 4 runs (98 to 102 atoms): 525 to 685 s each on 16 vCPUs (AMD EPYC, Intel Xeon).", "r²SCAN+rVV10 elastic constants in VASP, 6 runs (98 to 102 atoms): 970 to 2,242 s each on 16 vCPUs (AMD EPYC, Intel Xeon).", "HSE06 levels in VASP, 4 runs (98 to 102 atoms): 185 to 273 s each on 16 vCPUs (AMD EPYC, Intel Xeon).", "r²SCAN optical spectrum in VASP, 4 runs (98 to 102 atoms): 380 to 731 s each on 16 vCPUs (AMD EPYC, Intel Xeon)."]}